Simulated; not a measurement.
{"formula": "YB6", "space_group": "Pm-3m", "property": "sound speeds, the Debye temperature, and rough estimates of the thermal conductivity", "method": {"name": "Christoffel's equation for sound, starting from the crystal as relaxed in LDA", "program": "dft", "run_in": "LDA", "by_quantity": ["Debye temperature, longitudinal speed of sound, transverse speed of sound: LDA, from the elastic constants"], "in_general": "The elastic constants, from strained cells in the ground state's own method, give the speeds and the Debye temperature. Cahill's model gives the conductivity of a glass, and Slack's formula a rough one for the crystal, with no scattering calculated and the anharmonicity guessed from Poisson's ratio. In our test on 51 measured crystals, with r²SCAN's elastic constants, Slack's was typically off by a factor of 2.6, either way. The ground state's own program gives the stresses. Our own scripts fit the elastic constants to them, and apply the published formulas."}, "values": {"longitudinal_sound_speed_of_a_polycrystal_in_km/s": 8.77, "shear_sound_speed_of_a_polycrystal_in_km/s": 4.64, "Debye_mean_of_the_sound_speeds_in_km/s": 4.66, "highest_sound_speed_in_any_direction_in_km/s": 11.3, "lowest_sound_speed_in_any_direction_in_km/s": 3.01, "acoustic_impedance_of_a_polycrystal_in_MRayl": 33.9, "Debye_temperature_from_the_elastic_constants_in_K": 656, "least_lattice_thermal_conductivity_at_300_K_by_Cahill's_model_in_W/(m_K)": 1.57, "lattice_thermal_conductivity_at_300_K_by_Slack's_formula_in_W/(m_K)": null}, "structure": {"cell": {"a": 4.041}, "sites": [["Y", "1a", 0, 0, 0], ["B", "6f", 0.199, 0.5, 0.5]], "relaxed_in": "LDA", "starting_structure": "a calculated one from the Materials Project"}, "notes_on_the_results": {"notes": ["Sound, from the elastic constants by the DFT code's LDA: in a polycrystal 8.77 km/s lengthwise and 4.64 in shear, from a bulk modulus of 186 GPa, a shear modulus of 83.3 GPa and a density of 3.87 g/cm³. Its acoustic impedance is 33.9 MRayl.", "The three waves' speeds in km/s are 11.30, 3.01 and 3.01 along a. Over all directions they range from 3.01 to 11.30.", "Debye temperature: 656 K, from a mean speed of 4.66 km/s, which is over the single crystal's directions and weights the slowest waves most.", "Cahill's model gives 1.57 W/(m K) at 300 K for the conductivity that its lattice would have as a glass, which is roughly the least that it could have.", "In LDA it is a metal, whose electrons carry and scatter heat, so Slack's estimate is left out."]}, "run_times": {"this_calculation": ["LDA relaxation in a fixed cell for the elastic constants, 2 runs (7 atoms, 17×17×17 k-mesh, 5 steps): 20 to 25 s each on 16 vCPUs (Intel Xeon)."]}}